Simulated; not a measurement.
{"formula": "La3GeBi", "space_group": "Cmcm", "property": "a calculation that gave no result", "of": {"calculation": "magnetocrystalline anisotropy", "settings": {"functional": "r2SCAN", "self-consistent": false}}, "method": {"name": "magnetocrystalline anisotropy, for the crystal as relaxed in r²SCAN+rVV10", "program": "dft"}, "notes": ["The remaining notes are on the crystal's structure and ground state.", "r²SCAN+rVV10 can give a metal moments that are too large, or that the real one lacks, and can choose the wrong order."], "caution": "The crystal's structure or ground state is in some doubt; see the notes after the results.", "structure": {"cell": {"a": 4.579, "b": 12.455, "c": 11.57}, "sites": [["La", "4c", 0, 0.0554, 0.25], ["La", "8f", 0, 0.3512, 0.0544], ["Ge", "4a", 0, 0, 0], ["Bi", "4c", 0, 0.7554, 0.25]], "relaxed_in": "r²SCAN+rVV10", "starting_structure": "a calculated one from the Alexandria database"}, "ground_state": {"method": "r²SCAN+rVV10", "program": "dft", "energy_above_hull_meV_per_atom": 66, "magnetic_order": "ferromagnetic", "kind_of_order_is_decided_in_this_method": false}, "notes_on_the_results": {"notes": ["The anisotropy is not settled, since the spins' response to spin–orbit coupling could not be solved.", "The remaining notes are on the crystal's structure and ground state.", "The magnetic order is undecided, since a rougher run with opposed spins, which are slight within the atomic spheres, ended near or below parallel spins and wasn't followed up."]}, "run_times": {"this_calculation": ["r²SCAN single point with force-theorem magnetic anisotropy, stopped by an error (10 atoms, 108 k-points, spin-polarised): 59 s on 16 vCPUs (AMD EPYC)."]}}